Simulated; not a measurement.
{"molecule": "Mg(allyl)", "what": "The cross section and rate for the ionisation of (allyl)magnesium by electrons, with its polarisability, in the gas", "formula": "C3H5Mg", "ligands": {"allyl": "allyl"}, "about": "Each species is calculated as one molecule in vacuum, in its lowest form found. Molecules are chosen to fill series, and some have never been made.", "series": ["The ions of M(allyl), in the gas", "The ions of MgX, in the gas"], "method": {"structure": "The lowest form found of the neutral, a doublet, from starts that the learned potential OrbMol-v2 proposed. It was relaxed in ωB97X-D3(BJ), in PySCF.", "cross_section": "The binary-encounter-Bethe (BEB) model of Kim and Rudd (Phys. Rev. A 50, 3954), a formula with no fitted constant, on the binding and kinetic energies of Hartree–Fock orbitals from PySCF 2.15.1. Those are in def2-TZVP. The level with the largest share (96%) of the orbital that ωB97X-D3(BJ)'s ion lacks is moved to ωB97M-V's vertical ionisation energy, as is any that lies above that, and the others keep Hartree–Fock's energies, which are often too deep. The rates depend strongly on those levels, so they're rougher than the peak. It's the total over all the ions that a collision gives, but leaves out excitation followed by autoionisation. Orbitals of like energies are listed together. Atoms beyond Ne have that basis uncontracted, and SBKJC core potentials, after Huo and Kim (Chem. Phys. Lett. 319, 576). Ionisation from those cores is left out.", "on_G₀W₀'s_levels": "The same sum, on ωB97X-D3(BJ)'s orbitals in that basis, with their binding energies from PySCF's G₀W₀ (density-fitted, by analytic continuation), and with no level moved. Each estimates a band of the photoelectron spectrum, without spin–orbit coupling, though beyond about 20 eV a real band often breaks up into satellites. Levels that DFT puts deeper than 40 eV only keep DFT's energies, and are marked so. A level's make-up is Löwdin's, in the free atoms' orbitals. Each spin has levels of its own, which only roughly stand for the ion's multiplets.", "dipole_and_polarisability": "ωB97M-V without its VV10 term, in PySCF, with all electrons in x2c-TZVPPall and diffuse functions. The polarisability is the electronic part alone, from the dipole in small static fields."}, "checks_against_measurements": ["On 13 measured peak cross sections of main-group molecules (etchants, CO2 and halides of Si, Ga, Ge and Sn), BEB on Hartree–Fock's levels is off by a mean of 1.54 Å² (20.6%), and it misses the limits that were set beforehand (20% in values, 50% in their differences, and 85% of those with the right sign). Its mean signed error is -9.8%, and its largest is 3.71 Å². Its differences between related molecules are 38% off, and 10 of the 11 that are clearly not zero have the right sign. On those 13, BEB on G₀W₀'s levels is off by 22.7%, and misses the limits too. On 7 more (alcohols, oxides of nitrogen and C2H2), which are too few to judge, the two are off by 12.5% and 20.6%, or 16.1% and 19.5% with a rough value for SiMe4.", "The rates, and the cross sections away from the peak, aren't checked.", "On 240 measured photoelectron bands up to 20 eV, of 50 small closed-shell molecules with no metal (matched in order), G₀W₀ is off by a mean of 0.24 eV (1.6%) and at most 1.0 eV, which passes the limit of 3% that was set beforehand. On 58 measured first bands of closed shells, many with heavy atoms, G₀W₀ is off by a mean of 0.15 eV (1.3%) and at most 0.5 eV, which passes the limit of 3% that was set beforehand. Radicals' aren't checked.", "On 16 measured polarisabilities (of hydrides, halides, three metallocenes and OsO4), ωB97M-V is off by a mean of 0.31 Å³ (3.6%), which passes the limit of 6% that was set beforehand, as do its trends. It had no case like this one, so this counts as unchecked."], "vertical_ionisation_energy_eV": {"ωB97M-V": 6.71, "PBE0-D3(BJ)": 6.91, "r²SCAN-D4": 6.92, "B2GP-PLYP-D3(BJ)": 6.83, "CCSD(T)": 6.85}, "Hartree–Fock_orbitals_[binding_eV,kinetic_eV,electrons]": [[6.9, 7.1, 1, "moved to the ionisation energy"], [7.6, 24.8, 1], [8.0, 26.5, 1], [12.5, 24.7, 1], [12.9, 24.3, 1], [13.9, 28.4, 2], [14.4, 31.4, 2], [15.9, 31.6, 2], [17.6, 27.3, 2], [20.6, 31.7, 2], [24.8, 37.7, 2], [29.4, 38.7, 2], [305.4, 435.9, 6]], "BEB_cross_section_Å²": {"8 eV": 0.531, "10 eV": 1.75, "12 eV": 2.75, "15 eV": 4.12, "20 eV": 6.37, "30 eV": 9.2, "50 eV": 11.0, "70 eV": 11.0, "100 eV": 10.3, "200 eV": 7.69, "500 eV": 4.34, "1000 eV": 2.59}, "its_peak": {"eV": 59, "Å²": 11.1}, "BEB_rate_coefficient_for_Maxwellian_electrons_m³_per_s": {"kT = 2 eV": {"value": 1.7e-15, "with_the_methods'_highest_and_lowest_ionisation_energies": [1.6e-15, 1.7e-15]}, "kT = 3 eV": {"value": 7.8e-15, "with_the_methods'_highest_and_lowest_ionisation_energies": [7.3e-15, 7.8e-15]}, "kT = 5 eV": {"value": 3e-14, "with_the_methods'_highest_and_lowest_ionisation_energies": [2.9e-14, 3e-14]}, "kT = 10 eV": {"value": 1.1e-13, "with_the_methods'_highest_and_lowest_ionisation_energies": [1.1e-13, 1.1e-13]}}, "on_G₀W₀'s_levels": {"G₀W₀_levels_[binding_eV,kinetic_eV,electrons,make-up]": [[7.0, 7.9, 1, "81% Mg 3s"], [7.7, 27.0, 2, "96% C 2p"], [11.7, 27.0, 1, "79% C 2p"], [12.0, 27.4, 1, "71% C 2p, 20% H 1s"], [12.8, 27.4, 2, "68% C 2p, 28% H 1s"], [13.3, 32.6, 2, "66% C 2p, 32% H 1s"], [14.6, 31.6, 2, "70% C 2p, 25% H 1s"], [16.1, 27.8, 2, "64% C 2p, 27% H 1s"], [18.5, 32.1, 2, "38% C 2p, 34% H 1s"], [21.4, 38.5, 2, "48% C 2s, 26% C 2p"], [25.0, 39.3, 2, "68% C 2s"], [279.3, 435.4, 6, "99% C 1s", "DFT's"]], "BEB_cross_section_Å²": {"8 eV": 0.403, "10 eV": 1.56, "12 eV": 2.53, "15 eV": 4.17, "20 eV": 6.75, "30 eV": 9.96, "50 eV": 11.9, "70 eV": 11.9, "100 eV": 11.1, "200 eV": 8.31, "500 eV": 4.67, "1000 eV": 2.79}, "its_peak": {"eV": 59, "Å²": 12.0}, "BEB_rate_coefficient_for_Maxwellian_electrons_m³_per_s": {"kT = 2 eV": 1.6e-15, "kT = 3 eV": 7.4e-15, "kT = 5 eV": 3.1e-14, "kT = 10 eV": 1.1e-13}, "agreement": "Its first level, at 6.98 eV, is 4% above ωB97M-V's vertical ionisation energy. Its peak is 8% above that on Hartree–Fock's levels, and its rate at kT = 3 eV is 5% below theirs."}, "in_ωB97M-V": {"dipole_moment_D": 0.77, "mean_polarisability_Å³": 13.3}, "atoms_in_ωB97X-D3(BJ)_Å": "Mg 0.000 0.000 0.000; C -0.110 2.236 -0.451; C 0.712 1.632 -1.410; C 0.376 0.520 -2.193; H -1.192 2.205 -0.591; H 0.262 3.066 0.135; H 1.771 1.888 -1.367; H 1.103 0.099 -2.875; H -0.670 0.361 -2.461", "run_times": ["ωB97X-D3(BJ) relaxations of a neutral species, with its vibrations, and its single points in four functionals and with spin–orbit coupling, and its ions at that structure, its Hartree–Fock orbitals and its dipole in small fields, in PySCF (9 atoms): 258 s on 4 vCPUs (AMD EPYC).", "ωB97X-D3(BJ) single points of a neutral and its cation, with the neutral's Hartree–Fock orbitals and G0W0 levels, in PySCF (9 atoms): 29 s on 4 vCPUs (AMD EPYC)."]}